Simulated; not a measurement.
{"formula": "K3GdAs2S8", "space_group": "C2/c", "property": "magnetocrystalline anisotropy and orbital moments", "method": {"name": "r²SCAN with spin–orbit coupling, in the projected form, by second variation, and then self-consistently", "program": "dft", "known_error": "On insulators of Gd and Eu in our tests, the results that passed our checks missed the measured anisotropy by up to 0.4 meV for each such atom. r²SCAN has no unique form for spins that can tilt. On 60 random magnets with small cells, in the DFT code but with older PAW data and coarser k-meshes, the spin–orbit part in its multicollinear form, which we trust less, differed from the projected form's by a median of 21%, and had the other sign for 6."}, "notes": ["These values belong to the calculated collinear order, which may well not be the real one, and another order would have others.", "A half-filled f shell has next to no orbital moment, so its own anisotropy is small. In our tests on gadolinium and on compounds of it and of europium, the results that passed our checks missed the measured anisotropy by up to 0.4 meV for each such atom in insulators, in r²SCAN, and by up to 1.8 in metals, in PBEsol.", "The anisotropy is for 0 K, and includes the dipolar energy. We haven't tested the orbital moments against measurements.", "The remaining notes are on the crystal's structure and ground state.", "The gap in r²SCAN+rVV10 is typically 20 to 30% too narrow, by our tests.", "r²SCAN+rVV10 can choose the wrong magnetic order, or give one to a crystal that really has none."], "caution": "Some of these results are doubtful; see the notes after them.", "structure": {"cell": {"a": 10.342, "b": 18.553, "c": 8.749, "beta": 116.55}, "sites": [["K", "4a", 0, 0, 0], ["K", "4e", 0, 0.2359, 0.25], ["K", "4e", 0, 0.4947, 0.25], ["Gd", "4e", 0, 0.7435, 0.25], ["As", "8f", 0.2192, 0.3782, 0.1032], ["S", "8f", 0.0122, 0.3568, 0.5186], ["S", "8f", 0.1817, 0.1758, 0.65], ["S", "8f", 0.2002, 0.172, 0.0627], ["S", "8f", 0.246, 0.0084, 0.8728]], "relaxed_in": "r²SCAN+rVV10", "starting_structure": "a measured one from the Crystallography Open Database"}, "values": {"anisotropy_constant_MJ_per_m3": 0.089, "anisotropy_energy_meV_per_magnetic_atom": 0.21, "easy_axis": "[1 0 0.82]", "hard_axis": "b", "direction_is_clear_of_the_known_error": false, "spin_magnetisation_T": 0.22, "orbital_moments_μB": {"spins along [1 0 0.82]": {"Gd": 0.017}, "spins along [−0.30 0 1]": {"Gd": 0.016}}}, "ground_state": {"method": "r²SCAN+rVV10", "program": "dft", "energy_above_hull_meV_per_atom": 0, "magnetic_order": "ferromagnetic", "kind_of_order_is_decided_in_this_method": false}, "notes_on_the_results": {"notes": ["Spin–orbit coupling is added to the collinear state by second variation, and then self-consistently. In r²SCAN the spin moments within atomic spheres are Gd 6.98 μB. Without spin–orbit coupling, and on a rough k-mesh, the gap is about 2.0 eV. With the coupling, the narrowest in the self-consistent runs is 2.02 eV.", "The easiest direction comes out as [1 0 0.82]. Spins along [−0.30 0 1] cost 0.209 meV per magnetic atom more, and along b, the hardest, 0.242. The barrier between the first two is K = 0.089 MJ/m³. K is less than semilocal functionals can miss by for half-filled f shells, so which direction is easier isn't settled.", "In meV per magnetic atom, the energy along [−0.30 0 1] less that along [1 0 0.82] is made of +0.172 from spin–orbit coupling in second variation, −0.007 from making it self-consistent and +0.044 from the dipolar fields between the atoms (without a sample's shape). Half the change in each element's spin–orbit energy is K +0.000, Gd +0.152, As +0.001, S +0.007. That splits what two elements cause together equally between them, and would add up to the first part if second order were exact.", "Orbital moments are means over a site's atoms, projected on orthogonalised (Löwdin) atomic orbitals, in second variation, and positive where parallel to the atom's spin.", "The anisotropy field 2|K|/M would be 1.03 T and the hardness 1.54, but no field, magnetic hardness or energy product is given as a value, since K's sign isn't settled.", "The dipolar part is summed over the spin density of the run without spin–orbit coupling. It leaves out each atom's field on itself, taking an atom to be all the points that lie nearest to it.", "In its projected form, r²SCAN sees the spin density only along the direction that is being tested, so a tilt of the spins away from that direction has no exchange field.", "The finest k-mesh has 160 points, with a smearing of 0.05 eV. The directions are compared by their free energies at that smearing. The PAW data and the cutoff, of 429 eV, are the defaults of the DFT code.", "The remaining notes are on the crystal's structure and ground state.", "The magnetic order is undecided, since the lowest states are too close to rank with confidence."]}, "run_times": {"this_property": ["r²SCAN single point (28 atoms, 20 k-points, spin-polarised): 11 s on 16 vCPUs (Intel Xeon).", "NumPy and SciPy, dipolar sum over the spin density: 14 s on 16 vCPUs (Intel Xeon).", "r²SCAN single point with force-theorem magnetic anisotropy, continued from the converged state, 2 runs (28 atoms, 20 k-points, spin-polarised): 32 s and 93 s (160-point k-mesh for the non-self-consistent bands) on 16 vCPUs (Intel Xeon).", "r²SCAN+SOC single point, 4 runs (28 atoms, 160 k-points, non-collinear): 2.5 to 3.1 min each on 16 vCPUs (Intel Xeon), summing to 11 min.", "Together these used 3.7 vCPU-hours."]}}